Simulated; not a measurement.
{"formula": "CsTlAs", "space_group": "C2/m", "property": "Bader charges", "method": {"name": "r²SCAN+rVV10, with Bader's analysis of the density", "program": "our DFT code", "known_error": "In our tests on over 100 crystals, our DFT code's and VASP's mean charges of an element differed by 0.01 e in the median, and by about 0.3 e at most, in perchlorates, where our DFT code's match a calculation with all the electrons."}, "notes": ["A Bader charge is not an oxidation state: in a salt it's usually smaller, and in an alloy it also counts how the atoms share the space.", "Our own script averages the atoms' charges, and gives any maximum of the density on a bond between two like atoms of a non-metal or metalloid to those atoms.", "The values leave out spin–orbit coupling."], "caution": "The crystal's structure or ground state is in some doubt; see the notes after the results.", "values": {"mean_charges_e": {"Cs": 0.71, "Tl": 0.07, "As": -0.78}, "mean_basin_volumes_Å3": {"Cs": 40.6, "Tl": 36.8, "As": 34.3}}, "structure": {"cell": {"a": 13.242, "b": 7.769, "c": 4.578, "beta": 108.57}, "sites": [["Cs", "4i", 0.1846, 0, 0.6825], ["Tl", "4g", 0, 0.2796, 0], ["As", "4i", 0.4036, 0, 0.3625]], "relaxed_in": "r²SCAN+rVV10", "starting_structure": "a calculated one from the Open Quantum Materials Database"}, "ground_state": {"method": "r²SCAN+rVV10", "program": "our DFT code", "energy_above_hull_meV_per_atom": 15, "magnetic_order": "none"}, "notes_on_the_results": {"notes": ["The remaining notes are on the crystal's structure and ground state.", "In r²SCAN+rVV10, a gap as narrow as this crystal's is often half the real one, or less."]}, "run_times": {"this_property": ["Our DFT code, r²SCAN+rVV10 single point with Bader charges (6 atoms, 189 k-points): 28 s on 4 vCPUs (Intel Xeon)."]}}